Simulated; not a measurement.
{"material": "amorphous Ge₂₆Si₅Se₆₉", "nominal_atomic_percent": {"Ge": 26.0, "Se": 69.0, "Si": 5.0}, "how_its_cells_were_made": "A learned potential (a NEP) cooled 6 melts of about 100 atoms (starting temperature 1200 K) at 0.7 K/ps, under 0.3 GPa, and another, PET-MAD, annealed them. VASP, in r²SCAN+rVV10 without spin, then relaxed each glass's atoms and volume at 0 K. The melts were cooled under a load, which was chosen to bring six trial glasses near their measured densities. So fast a quench leaves more disorder than a real glass has, and the composition may really crystallise or unmix.", "cell": "Number 3 of 6. One cell's values scatter about the glass's.", "atoms_in_the_cell": {"Ge": 26, "Se": 69, "Si": 5}, "structure": {"method": "A learned potential's quench, last relaxed in r²SCAN+rVV10 by our DFT code.", "cubic_cell_side_angstrom": 14.592, "positions_angstrom": {"Ge": [[7.45, 2.68, 0.9], [12.41, 8.38, 4.55], [10.73, 4.05, 11.48], [10.93, 9.51, 11.26], [4.09, 8.67, 11.61], [0.66, 3.35, 12.12], [2.96, 2.6, 4.26], [12.25, 6.0, 5.14], [14.16, 14.33, 10.94], [10.16, 3.01, 6.07], [8.31, 2.12, 11.85], [11.77, 12.56, 13.2], [10.98, 11.58, 5.16], [9.48, 8.08, 8.58], [6.39, 1.89, 8.56], [2.53, 10.13, 8.53], [2.11, 13.98, 2.98], [7.39, 11.09, 4.62], [13.85, 8.93, 1.82], [5.25, 9.51, 6.13], [1.96, 7.96, 14.35], [7.58, 9.11, 11.7], [0.47, 4.9, 5.1], [2.82, 6.77, 6.98], [1.88, 11.17, 1.45], [1.36, 1.98, 0.81]], "Se": [[6.57, 13.29, 4.44], [5.76, 9.19, 13.22], [0.05, 8.99, 4.04], [1.29, 8.14, 8.2], [7.24, 10.57, 6.93], [5.81, 9.51, 3.81], [12.12, 5.13, 12.93], [14.45, 7.13, 0.43], [4.46, 10.24, 9.88], [3.26, 13.29, 0.88], [0.63, 5.64, 11.51], [4.33, 6.47, 10.73], [10.62, 1.71, 11.92], [10.07, 2.54, 8.4], [9.44, 10.74, 3.53], [9.52, 14.53, 2.17], [11.69, 9.7, 6.39], [2.78, 3.46, 2.07], [6.33, 4.24, 8.38], [1.83, 11.79, 3.71], [11.61, 7.74, 9.95], [12.76, 12.92, 4.35], [9.74, 3.04, 1.52], [11.56, 8.63, 2.32], [14.19, 3.18, 14.25], [11.28, 11.79, 0.8], [8.32, 4.43, 11.55], [5.11, 7.37, 7.12], [0.18, 0.48, 2.24], [12.74, 10.95, 11.78], [14.37, 10.9, 0.49], [3.31, 6.05, 14.26], [6.91, 1.39, 13.6], [1.61, 13.12, 10.53], [1.9, 9.19, 12.34], [3.07, 3.13, 12.1], [6.39, 4.81, 0.82], [7.61, 7.45, 10.08], [13.46, 4.99, 3.35], [7.77, 0.8, 6.97], [9.56, 13.37, 12.83], [13.24, 0.45, 7.66], [6.06, 1.32, 2.32], [2.3, 6.35, 4.69], [13.72, 5.53, 6.95], [11.44, 4.34, 9.2], [10.04, 5.32, 5.45], [11.85, 1.82, 4.82], [1.01, 2.65, 5.54], [8.11, 2.24, 5.16], [3.15, 9.2, 1.43], [9.83, 5.34, 0.94], [10.11, 13.2, 6.66], [4.83, 3.75, 5.15], [2.56, 4.75, 8.18], [3.5, 0.31, 4.58], [7.67, 11.21, 10.54], [12.54, 13.51, 9.39], [9.65, 10.61, 9.48], [9.51, 9.12, 13.1], [7.93, 5.97, 2.16], [4.07, 1.47, 8.15], [7.12, 0.61, 10.38], [3.38, 10.9, 6.46], [2.78, 0.51, 14.0], [14.24, 2.08, 10.4], [13.5, 14.17, 13.24], [7.19, 12.32, 0.84], [0.67, 11.51, 9.03]], "Si": [[2.83, 5.43, 12.1], [7.31, 14.0, 2.42], [9.36, 12.99, 0.48], [4.35, 3.59, 7.37], [11.93, 14.41, 5.91]]}}, "density": {"method": "The volume that VASP's r²SCAN+rVV10 gave after the learned potential's quench.", "known_error": "It was about 4% under the measured density in 32 chalcogenide glasses and films.", "g_per_cm3": 4.0}, "thermal_conductivity": {"method": "Calculated by the harmonic theory of Allen and Feldman, in r²SCAN+rVV10 without spin, by our plane-wave PAW DFT code. That relaxed the cell's atoms again at its volume, to 0.003 eV/Å, and found its force constants by perturbation theory, at 300 eV and Γ. They were interpolated to 4×4×4 wavevectors, with the long-ranged forces of the Born charges. A mode's diffusivity sums its couplings to the others by the heat flux, and we gave that sum's delta function a Gaussian's standard deviation of 0.42 meV, which is four spacings of the lower half of the modes. The modes have Bose–Einstein statistics, and the structure is frozen at every temperature. Anharmonicity, the long free paths of sound waves, any electrons' heat and a film's interfaces are left out.", "known_error": "It usually reads low, and it failed its check on changes. For about 35 chalcogenide glasses and films at room temperature, it gave a median of about 0.75 of the measured value, and 0.6 to 1.15 for eight in ten. Most bulk selenides read about 0.7, as did Ge₂Sb₂Te₅, the best-measured film, while one laboratory's films and two Te-rich glasses mostly read high. It followed the changes among bulk Ge–Ga–Se glasses, but among like tellurides it did worse than assuming none. Other temperatures are unchecked, and many such glasses soften or crystallise below 600 K.", "at_300_k_w_per_m_k": 0.145, "along_x_y_and_z_at_300_k_w_per_m_k": [0.132, 0.173, 0.128], "by_temperature_w_per_m_k": {"100 K": 0.128, "150 K": 0.137, "200 K": 0.141, "250 K": 0.143, "300 K": 0.145, "400 K": 0.146, "500 K": 0.147, "600 K": 0.147}}, "dielectric_response": {"method": "Perturbation theory in r²SCAN+rVV10 by our DFT code, on one shifted k-point, with the ions' part from the harmonic modes at Γ. One soft mode can dominate that part in a cell.", "known_error": "These weren't checked against measurements, and defect levels in a quenched cell's gap can inflate them. In 99 chalcogenide cells the electronic constant was a median 6% above that of a method in VASP, and the static one 9%. In this cell, the program warned that the k-points may be too few for this response.", "electronic_dielectric_constant": 5.97, "static_dielectric_constant": 8.91, "mean_born_charges_e": {"Ge": 2.3, "Se": -1.03, "Si": 2.26}}, "run_times": ["r²SCAN+rVV10 relaxation, perturbation theory with a field and Allen–Feldman sums in our DFT code (100 atoms): 1,131 s on 16 vCPUs (AMD EPYC)."]}